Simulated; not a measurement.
{"formula": "Cu2In2Te3S", "space_group": "C2", "property": "Seebeck coefficient against doping and temperature", "of": {"carriers": "electrons"}, "method": {"name": "Boltzmann equation at a constant relaxation time, on r²SCAN's bands with spin–orbit coupling and without rVV10", "program": "The DFT code and BoltzTraP2 26.3.1", "known_error": "In our tests on 18 doped crystals with gaps under 1 eV in r²SCAN, it missed 76 measured coefficients by 24 μV/K in the median, and nine in ten by under 100."}, "notes": ["BoltzTraP2 interpolated the bands from 379 k-points that symmetry leaves distinct, and misses further points near the edges by about 2 meV.", "The undoped values hang on the gap, and the coefficient above all on the assumption that electrons and holes have the same relaxation time. At 300 K they hold only for a perfect crystal, since a real one's defects can outnumber so few carriers.", "Each mass is that of one parabolic band with as many electrons and the same conductivity or Seebeck coefficient. Those are of the electrons alone, and count the undoped crystal's own among them.", "The values without an axis are for grains of all orientations side by side. In so low a symmetry the axes are the conductivity's principal ones, which are found anew at each doping and temperature.", "While one sign of carrier conducts, the coefficient depends on how the relaxation time changes with energy, and not on its length. The second set of values has scattering in proportion to the density of states, which in doped crystals missed measurements by more, nearly always falling short, and sometimes had the wrong sign.", "Doping only moves the Fermi level in the static crystal's bands, which is crude at 10²¹ per cm³. Phonon drag and polarons are left out, and whether the crystal can be so doped or so heated isn't calculated.", "The remaining notes are on the crystal's structure and ground state.", "r²SCAN+rVV10 puts Cu's and Ag's filled d levels too high, so such a compound's gap is typically 0.6 to 1.1 eV too narrow, and can close.", "With spin–orbit coupling a gap in r²SCAN+rVV10 is usually too narrow, so it needn't be nearer the real one than the gap without."], "caution": "Some of these results are doubtful; see the notes after them.", "structure": {"cell": {"a": 13.473, "b": 6.014, "c": 6.04, "beta": 116.6}, "sites": [["Cu", "4c", 0.1131, 0, 0.8351], ["In", "4c", 0.1203, 0.4564, 0.3844], ["Te", "2a", 0, 0.759, 0], ["Te", "4c", 0.2492, 0.7257, 0.7884], ["S", "2b", 0, 0.2036, 0.5]], "relaxed_in": "r²SCAN+rVV10", "starting_structure": "a calculated one from the Open Quantum Materials Database"}, "values": {"net_doping_per_cm3": [1e+18, 1e+19, 1e+20, 1e+21], "seebeck_coefficient_microvolt_per_K": {"300 K": [-171, -59, -55, null], "600 K": [-248, -130, -100, null], "900 K": [-180, -201, -142, null]}, "seebeck_coefficient_with_scattering_by_density_of_states_microvolt_per_K": {"300 K": [-118, -13, 19, null], "600 K": [-186, -40, 41, null], "900 K": [-166, -82, 28, null]}, "seebeck_coefficient_by_axis_microvolt_per_K": {"best conducting": {"300 K": [-174, -60, -58, null], "600 K": [-251, -133, -104, null], "900 K": [-186, -206, -146, null]}, "second": {"300 K": [-166, -58, -56, null], "600 K": [-246, -128, -103, null], "900 K": [-184, -201, -146, null]}, "third": {"300 K": [-173, -59, -50, null], "600 K": [-248, -127, -91, null], "900 K": [-165, -192, -129, null]}}, "conductivity_over_relaxation_time_1e18_per_ohm_m_s": {"300 K": [0.31, 2.2, 11, null], "600 K": [0.29, 2.0, 11, null], "900 K": [0.64, 1.7, 9.6, null]}, "conductivity_over_relaxation_time_by_axis_1e18_per_ohm_m_s": {"best conducting": {"300 K": [0.35, 2.6, 14, null], "600 K": [0.33, 2.3, 13, null], "900 K": [0.76, 2.0, 12, null]}, "second": {"300 K": [0.34, 2.3, 11, null], "600 K": [0.3, 2.1, 11, null], "900 K": [0.67, 1.8, 10, null]}, "third": {"300 K": [0.24, 1.8, 8.3, null], "600 K": [0.23, 1.6, 7.7, null], "900 K": [0.5, 1.3, 6.9, null]}}, "undoped_seebeck_coefficient_microvolt_per_K": {"300 K": -430, "600 K": -215, "900 K": -154}, "undoped_seebeck_coefficient_with_scattering_by_density_of_states_microvolt_per_K": {"300 K": -566, "600 K": -272, "900 K": -179}, "undoped_seebeck_coefficient_by_axis_microvolt_per_K": {"best conducting": {"300 K": -398, "600 K": -212, "900 K": -160}, "second": {"300 K": -450, "600 K": -222, "900 K": -160}, "third": {"300 K": -450, "600 K": -212, "900 K": -137}}, "undoped_conductivity_over_relaxation_time_1e18_per_ohm_m_s": {"300 K": 0.0016, "600 K": 0.11, "900 K": 0.57}, "undoped_conductivity_over_relaxation_time_by_axis_1e18_per_ohm_m_s": {"best conducting": {"300 K": 0.0018, "600 K": 0.13, "900 K": 0.67}, "second": {"300 K": 0.0018, "600 K": 0.12, "900 K": 0.59}, "third": {"300 K": 0.0012, "600 K": 0.089, "900 K": 0.45}}, "undoped_carriers_of_each_sign_per_cm3": {"300 K": 4400000000000000.0, "600 K": 3.7e+17, "900 K": 2.6e+18}, "fermi_level_above_the_conduction_band_bottom_eV": {"300 K": [0.03, 0.17, 0.41, null], "600 K": [-0.02, 0.14, 0.38, null], "900 K": [-0.02, 0.09, 0.34, null]}, "conductivity_mass_in_electron_masses": {"300 K": [0.091, 0.13, 0.25, null], "600 K": [0.11, 0.14, 0.27, null], "900 K": [0.16, 0.18, 0.29, null]}, "seebeck_mass_in_electron_masses": {"300 K": [0.074, 0.093, 0.4, null], "600 K": [0.088, 0.12, 0.39, null], "900 K": [0.14, 0.17, 0.41, null]}, "highest_power_factor_over_relaxation_time_1e10_W_per_m_K2_s": {"300 K": 3.8, "600 K": 13, "900 K": 26}, "doping_at_that_power_factor_per_cm3": {"300 K": 2e+20, "600 K": 3e+20, "900 K": 3e+20}, "seebeck_coefficient_at_that_power_factor_microvolt_per_K": {"300 K": -46, "600 K": -79, "900 K": -106}, "with_a_coefficient_of_at_least_100_microvolt_per_K": {"highest_power_factor_over_relaxation_time_1e10_W_per_m_K2_s": {"300 K": 0.93, "600 K": 11}, "doping_at_that_power_factor_per_cm3": {"300 K": 2e+18, "600 K": 1e+20}, "seebeck_coefficient_at_that_power_factor_microvolt_per_K": {"300 K": -140, "600 K": -100}}, "gap_of_these_bands_eV": 0.33}, "ground_state": {"method": "r²SCAN+rVV10", "program": "dft", "energy_above_hull_meV_per_atom": 20, "magnetic_order": "none"}, "notes_on_the_results": {"notes": ["The undoped crystal's own electrons and holes change the coefficient by 10 μV/K or more up to 10¹⁸ per cm³ at 600 K and up to 10¹⁹ at 900 K, and the second set's often at heavier doping and lower temperature too. Those values hang on the gap, and on giving electrons and holes the same relaxation time. r²SCAN usually makes a gap too narrow. HSE06 gives these bands a gap of 0.85 eV.", "The bands have a gap of 0.33 eV, against a gap of 0.45 eV without spin–orbit coupling.", "Within 0.3 eV of their bottom, the conduction bands have minima at Γ (one valley).", "A null Seebeck coefficient at one doping is where the Fermi level would lie over 0.5 eV beyond the gap, which wasn't calculated.", "The highest power factor is sought among the dopings of 10¹⁷ to 10²¹ per cm³ that give the coefficient the carriers' own sign, and leave the Fermi level within 0.5 eV of the gap. At 600 and 900 K it is still rising at one of those limits. At 300 and 600 K its coefficient is under 100 μV/K in size, so the carriers' own conduction of heat would leave a poor thermoelectric."]}, "run_times": {"this_property": ["r²SCAN single point, 2 runs (8 atoms): 14 s (50 k-points) and 20 s (200 k-points) on 4 vCPUs.", "r²SCAN single point with band energies, 2 runs (8 atoms, 96 k-points): 17 s (bands at 5 k-points) and 40 s (bands at 194 k-points) on 4 vCPUs.", "r²SCAN+SOC single point with band energies, 4 runs (8 atoms, 96 k-points): from 72 s (bands at 58 k-points) to 3.4 min (bands at 152 k-points) on 4 vCPUs, summing to 8.4 min.", "BoltzTraP2, band interpolation and Boltzmann transport (8 atoms, 12 bands, 379 irreducible k-points): 20 s on 4 vCPUs (Intel Xeon).", "BoltzTraP2, band interpolation and search for valleys (8 atoms, 12 bands, 379 irreducible k-points): 18 s on 4 vCPUs (Intel Xeon).", "Together these used 42 vCPU-minutes."]}}